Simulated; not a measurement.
{"formula": "V3Ru4Ge", "space_group": "Pmmm", "property": "orbital make-up of the electronic states", "method": {"name": "r²SCAN, with Löwdin's projections of the states", "program": "our DFT code", "known_error": "In our tests on 61 crystals, our DFT code and VASP agreed within 0.05 eV on a centre and 1 point on a share nine times in ten, but another choice of orbitals often changes a share by 10 to 60% of itself, and typically moves a centre by 0.1 eV, or by 0.3 for an early metal's d and 0.7 for a metal's p."}, "notes": ["Our DFT code projects the states on free atoms' orbitals, made orthogonal by Löwdin's method, and our own script averages over energy, so counts and shares are approximate.", "A shell's centre is the mean energy of the middle 80% of its filled states, over all its element's atoms, and its marks are the means around their 10% and 90% points. Its count includes its share of the bonds, so a formally empty shell has one too.", "Energies are from the Fermi level, and states are counted down to −12 eV, or −17 for V 3d, Ge 4s and Ge 4p. A shell may have gaps between its marks, so its centre is a mean and needn't be a level. Weight in a distant band can pull a mark far out, and the centre too.", "Densities of states are of both spins, and are converged to about 5%, except beside narrow peaks and in dips. Those at the Fermi level are averaged over about 0.1 eV, so beside a steep edge they take in its tail.", "The rest of the states lies in shells that aren't named, such as most elements' outer s, or in no orbital, as between the atoms. Most metals' empty p shells aren't projected on, so their neighbours' counts and shares take in part of that weight.", "The remaining notes are on the crystal's structure and ground state.", "r²SCAN can give a metal moments that are too large, or that the real one lacks, and can choose the wrong order."], "structure": {"cell": {"a": 3.004, "b": 4.213, "c": 8.475}, "sites": [["V", "1a", 0, 0, 0], ["V", "2r", 0, 0.5, 0.2454], ["Ru", "1f", 0.5, 0.5, 0], ["Ru", "1h", 0.5, 0.5, 0.5], ["Ru", "2s", 0.5, 0, 0.2534], ["Ge", "1c", 0, 0, 0.5]], "relaxed_in": "r²SCAN", "starting_structure": "a calculated one from the Alexandria database"}, "values": {"filled_shells": {"V 3d": {"electrons_per_atom": 3.8, "centre_eV": -2.75, "lower_mark_eV": -5.1, "upper_mark_eV": -0.3}, "Ru 4d": {"electrons_per_atom": 7.4, "centre_eV": -3.5, "lower_mark_eV": -5.5, "upper_mark_eV": -1.6}, "Ge 4s": {"electrons_per_atom": 1.3, "centre_eV": -10.49, "lower_mark_eV": -11.9, "upper_mark_eV": -5.3}, "Ge 4p": {"electrons_per_atom": 2.8, "centre_eV": -5.06, "lower_mark_eV": -7.3, "upper_mark_eV": -2.0}}, "states_at_the_fermi_level_per_eV_per_atom": 0.86, "mean_states_per_eV_per_atom_in_ranges_from_the_fermi_level": {"−1.5 to 0 eV": 0.52, "−0.3 to 0 eV": 0.68, "0 to 0.3 eV": 0.94, "0 to 1.5 eV": 1.59}, "shares_at_the_fermi_level_percent": {"V 3d": 64, "Ru 4d": 33, "the rest": 2}, "states_at_the_fermi_level_per_eV_per_atom_of_its_element": {"V 3d": 1.46, "Ru 4d": 0.56, "Ge 4s": 0.031, "Ge 4p": 0.029}}, "ground_state": {"method": "r²SCAN", "program": "our DFT code", "energy_above_hull_meV_per_atom": 39, "magnetic_order": "ferromagnetic"}, "notes_on_the_results": {"notes": ["Within 1.5 eV of the Fermi level the density of states, per eV and atom and averaged over about 0.1 eV, is highest (2.24) at +0.65 eV. It stays above half of that from +0.33 to +1.48 eV. Within 1.5 eV of the Fermi level it is lowest (0.27) at −0.75 eV.", "The remaining notes are on the crystal's structure and ground state.", "Another structure of this formula, one built by analogy with a form of V₃Ru₄Si, in space group R-3m, lies 37 meV per atom below the crystal."]}, "run_times": {"this_property": ["Our DFT code, r²SCAN single point with density of states (8 atoms, 540 k-points, 2,816-point k-mesh for the density of states, spin-polarised): 52 s on 16 vCPUs (AMD EPYC)."]}}